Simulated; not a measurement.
{"formula": "ScInF4", "space_group": "C2/c", "property": "point defect", "of": {"defect": "In on Sc's site"}, "method": {"name": "HSE06 supercell at one k-point, with the atoms held where r²SCAN left them after a search in PBEsol, and corrected for its size", "program": "VASP 6.6.1, with our DFT code for the band gap and the permittivities, and pydefect 0.10.1 for the correction"}, "notes": ["Charges from +2 to −2 were calculated, in a supercell of 60 atoms whose images lie 10.3 Å apart. There, at one mean-value k-point, away from Γ, VASP relaxed 17 defect structures with PBEsol, and then, with r²SCAN, the best at each charge that the defect held. A relaxation stops, often at its first step in the second functional, once it is predicted to gain under 4 meV more in the first or 8 meV in the second, and that gain is counted. One that runs out of steps may have up to 50 meV left. The size correction (after Kumagai and Oba) uses a static permittivity of 13 to 39 by axis.", "An electron that might trap itself beside it wasn't sought.", "The remaining notes are on the crystal's structure and ground state.", "The gap of a halide in r²SCAN is typically 25 to 35% too narrow, by our tests."], "caution": "Some of these results are doubtful; see the notes after them.", "structure": {"cell": {"a": 13.426, "b": 5.235, "c": 5.733, "beta": 106.05}, "sites": [["Sc", "4c", 0.25, 0.25, 0], ["In", "4e", 0, 0.2521, 0.25], ["F", "8f", 0.1078, 0.1024, 0.9403], ["F", "8f", 0.2084, 0.4564, 0.6865]], "relaxed_in": "r²SCAN", "starting_structure": "a calculated one from the Alexandria database"}, "values": {"stable_charges": null, "transition_levels": null}, "ground_state": {"method": "r²SCAN", "program": "our DFT code", "energy_above_hull_meV_per_atom": 16, "magnetic_order": "none"}, "notes_on_the_results": {"notes": ["VASP then ran HSE06 on four of the defect's structures and on the perfect cell, with the atoms held. Those are the states that were stable in r²SCAN or might become so, and the hybrid hasn't tested any other charge. The valence-band top is the perfect cell's highest level, moved by r²SCAN's step from its k-point to the true top, and the gap of 3.7 eV is HSE06's by our DFT code.", "Its levels in HSE06 aren't settled, since the study in r²SCAN, with self-interaction taken out, traps a hole on it, and the hybrid binds it less than that study does, and by under 0.6 eV if at all, on a structure from that study.", "Counting from the valence-band top, the study from r²SCAN's energies, in the same gap, has (+1/0) at 0.78 eV; (0/−2) at 2.12 eV. That study's energy at a charge of +1 isn't plain r²SCAN's, whose self-interaction tends to spread a carrier. The trapped hole's energy is taken from its orbital, as calculated in the same structure without that carrier. Not all of that study's levels are settled.", "These further numbers aren't settled. By HSE06's own states, at +1, 0, −1 and −2, (+1/0) lies 0.07 eV above the valence-band top, and (0/−2) lies 1.43 eV below the conduction-band bottom."], "on_the_method": {"known_error": "This sort of defect wasn't checked systematically, but donors' levels deeper than 0.1 eV were 0.3 eV from measured ones on average, and anion vacancies' 0.5 eV."}}, "run_times": {"this_property": ["Our DFT code, r²SCAN single point (12 atoms, 48 k-points): 6 s on 4 vCPUs (AMD EPYC).", "Our DFT code, HSE06 single point with band energies (12 atoms, 48 k-points, bands at 2 k-points): 67 s on 16 vCPUs (AMD EPYC).", "Our DFT code, r²SCAN single point with band energies (12 atoms, 100 k-points, bands at 4 k-points): 9 s on 4 vCPUs (AMD EPYC).", "Our DFT code, r²SCAN DFPT Γ-point phonons, permittivity and Born charges with their ground state (12 atoms, 75 k-points, further k-points of its own for the field's response): 51 s on 16 vCPUs (AMD EPYC).", "pydefect, finite-size charge corrections, 27 runs: 2 to 6 s each on 4 vCPUs, summing to 80 s.", "Its runs, timed or not, include those on the perfect crystal, and the semilocal search for the defect's structures."]}}